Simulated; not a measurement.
{"formula": "TiTa2W8", "space_group": "C2/m", "property": "optical response and colour of a metal", "method": {"name": "r²SCAN", "program": "dft", "known_error": "In our tests on 21 metals, its reflectance near 633 nm missed the measured one by 4 percentage points in the median, but by 19 to 28 in copper, TiN and AuAl₂, and in an earlier test by 38 in VN."}, "notes": ["The spectrum is that of independent particles, without local fields or spin–orbit coupling. The free electrons' damping isn't calculated, but taken as 0.1 eV. The transitions between bands are smeared by 0.1 eV, and their lifetimes, which would smooth peaks and dips, are left out.", "A reflectance is a flat surface's at normal incidence, and the colour is that of its mirror reflection in daylight. They and ε are means over polarisations. The film is free-standing and has that mean ε, and the sunlight is AM1.5G. The sphere is far smaller than the wavelength, and a value for a range is a mean over photon energy.", "The lowest plasmon is taken as the first energy at which ε₁ rises through zero with an ε₂ under 2, or under 5 if that zero is sharp. The strongest peak of energy loss can lie far higher. Over 8 eV ε₁ often grazes zero, so the plasmon can be many eV wide, and another zero could have counted. Its energy hasn't been tested against measurement."], "values": {"unscreened_plasma_energy_of_free_electrons_eV": 5.95, "least_unscreened_plasma_energy_over_polarisations_eV": 5.39, "polarisation_of_plasmon_and_onset": "in the direction in which the crystal conducts best", "lowest_plasmon_eV": 15.45, "interband_onset_eV": null, "reflectance_percent": {"450 nm": 52, "550 nm": 55, "633 nm": 58, "650 nm": 58}, "permittivity_at_633_nm": {"ε1": -1.4, "ε2": 24}, "interband_ε2": {"0.5 eV": 71, "0.75 eV": 49, "1 eV": 39, "1.25 eV": 33, "1.5 eV": 29, "2 eV": 23, "3 eV": 19, "5 eV": 19}, "plasmonic_quality_−ε1/ε2_at_633_nm": 0.06, "colour_CIELAB": {"L*": 79, "a*": 1, "b*": 3, "C*": 3}, "sunlight_absorbed_by_an_opaque_piece_percent": 37, "daylight_through_a_10_nm_film_percent": 20, "width_of_hyperbolic_range_eV": 0.0, "absorption_of_a_small_sphere_in_water_um2_per_um3": {"400 to 700 nm": 12, "700 to 1350 nm": 4.3}, "mean_interband_ε2_from_800_to_2500_nm": 42}, "structure": {"cell": {"a": 16.256, "b": 3.178, "c": 7.155, "beta": 105.61}, "sites": [["Ti", "2a", 0, 0, 0], ["Ta", "4i", 0.2728, 0, 0.3587], ["W", "4i", 0.0889, 0, 0.4503], ["W", "4i", 0.1796, 0, 0.9126], ["W", "4i", 0.3645, 0, 0.8195], ["W", "4i", 0.4541, 0, 0.2759]], "relaxed_in": "r²SCAN", "starting_structure": "a calculated one from the Alexandria database"}, "ground_state": {"method": "r²SCAN", "program": "dft", "energy_above_hull_meV_per_atom": 32, "magnetic_order": "none"}, "notes_on_the_results": {"notes": ["The free electrons' plasma energy is 5.95 eV (6.5 along b, 6.0 at 18° from c and 5.4 at 33° from a). The plasmon is given for light polarised in the direction in which the crystal conducts best. That polarisation's ε₁ first rises through zero at 2.20 eV, but with an ε₂ of 22 that is too damped to count as a plasmon. The lowest zero that is sharp, or has little loss, is the plasmon at 15.45 eV.", "Up to 8 eV, the mean ε₂ of the transitions between bands has a local peak of 22 at 5.4 eV. For light polarised in the direction in which the crystal conducts best, the ε₂ of the transitions between bands is already over 1 at 0.3 eV, the lowest energy that is looked at, so no onset is given. A clear window, in which it stays under 1 just above the plasmon, is looked for only where the plasmon lies under 5 eV.", "The absorption of a small sphere of it in water has no strong, clear peak between 0.5 and 5 eV, but rises to 26 μm² per μm³ by 5 eV. The sphere's plasmon needs ε₁ near −3.5 and a small ε₂.", "From 2.06 eV to 2.36 eV, ε₁ is negative for one polarisation and positive for another. But to count as hyperbolic it has to be larger in size than ε₂ in both, and no such range is 0.05 eV wide. Within that stretch it comes nearest at 2.23 eV, where ε is −1.1 + 22i at 39° from a and 1.1 + 22i at 24° from c."]}, "run_times": {"this_property": ["r²SCAN single point with independent-particle optics (11 atoms, 405 k-points, 186 bands, k·p interpolation between the k-points): 85 s on 16 vCPUs (AMD EPYC)."]}}